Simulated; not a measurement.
{"formula": "YMnAl11", "space_group": "C2/m", "property": "relaxed structure and formation energy", "method": {"name": "r²SCAN", "program": "dft", "known_error": "On magnetic metals in our tests, it missed measured formation enthalpies by 0.08 eV per atom and volumes by 2% on average. Its competing phases and elements may have used any of our builds. Put on one zero, their energies agreed within 0.13 meV per atom in nine of ten, but about one magnetic run in fifty ended in another state."}, "notes": ["A learned potential took the relaxation's first steps, and DFT finished it. No distortion of lower symmetry was looked for, except any that an order of spins or orbitals brings, so the crystal may be unstable against one.", "The hull is built from a list of measured and predicted phases of these elements, in the same method. Most of those were relaxed by a learned potential and then loosely by DFT, which in a few left the potential's cell as it was.", "In our tests the cohesive energies of 22 transition metals missed by 0.4 eV per atom on average, and a compound carries its elements' errors in proportion.", "The states at the Fermi level are averaged over about 0.1 eV.", "A label such as Al1 counts that element's sites, in the structure's order.", "The formation energy is relative to hcp Y (ferromagnetic in r²SCAN, unlike the real metal; the moments lower that metal by about 40 meV per Y atom), antiferromagnetic δ-Mn (lower in r²SCAN than its usual form) and fcc Al.", "Our list of phases has no other structure of this formula, so none was compared.", "r²SCAN can give a metal moments that are too large, or that the real one lacks, and can choose the wrong order."], "values": {"formation_energy_eV_per_atom": -0.178, "energy_above_hull_meV_per_atom": 37, "cohesive_energy_eV_per_atom": 3.78, "band_gap_eV": 0.0, "states_at_fermi_level_per_eV_per_atom": 0.4, "unenhanced_sommerfeld_coefficient_mJ_per_K2_per_mol_of_atoms": 0.94, "density_g_per_cm3": 3.38, "volume_Å3_per_atom": 16.64, "magnetic_order": "antiferromagnetic", "kind_of_order_is_decided_in_this_method": true, "net_moment_μB_per_formula_unit": 0.0, "dimensions_of_bonding": 3, "is_polar": false, "nearest_neighbours_Å": {"Al–Al": 2.59, "Mn–Al": 2.59, "Y–Al": 3.23}, "neighbours": {"Y": "18 Al at 3.23 to 3.51 Å and 2 Mn at 3.54 Å", "Mn": "10 Al (6 at 2.59 and 4 at 2.69 Å) and 2 Y at 3.54 Å [icosahedron]", "Al1": "2 Mn at 2.59 Å, 8 Al (4 at 2.64 and 4 at 2.74 Å) and 2 Y at 3.51 Å [icosahedron]", "Al2": "10 Al at 2.59 to 2.90 Å and 2 Y at 3.44 Å [icosahedron]", "Al3": "1 Mn at 2.59 Å, 9 Al at 2.64 to 2.96 Å and 2 Y at 3.26 and 3.30 Å [distorted icosahedron]", "Al4": "12 Al at 2.69 to 3.26 Å, 1 Mn at 2.69 Å and 1 Y at 3.23 Å"}, "lowest_mixture_of_other_formulas": [{"formula": "Al", "share_of_atoms": 0.359}, {"formula": "Mn3Al10", "space_group": "P6_3/mmc", "share_of_atoms": 0.333, "formation_energy_eV_per_atom": -0.214, "structure_is_from": "the Materials Project"}, {"formula": "YAl3", "space_group": "P6_3/mmc", "share_of_atoms": 0.308, "formation_energy_eV_per_atom": -0.468, "structure_is_from": "the Materials Project"}], "energy_above_that_mixture_meV_per_atom": 37}, "structure": {"cell": {"a": 5.184, "b": 12.727, "c": 7.026, "beta": 111.04}, "sites": [["Y", "2a", 0, 0, 0], ["Mn", "2d", 0, 0.5, 0.5], ["Al", "2c", 0, 0, 0.5], ["Al", "4e", 0.25, 0.25, 0], ["Al", "8j", 0.1052, 0.3922, 0.2242], ["Al", "8j", 0.1916, 0.1732, 0.3599]], "relaxed_in": "r²SCAN", "before_relaxation": {"source": "a calculated one from the Alexandria database", "space_group": "C2/m", "cell": {"a": 5.193, "b": 12.598, "c": 7.078, "beta": 110.24}, "sites": [["Y", "2a", 0, 0, 0], ["Mn", "2d", 0, 0.5, 0.5], ["Al", "2c", 0, 0, 0.5], ["Al", "4e", 0.25, 0.25, 0], ["Al", "8j", 0.1061, 0.3932, 0.2271], ["Al", "8j", 0.1968, 0.1712, 0.3622]]}}, "run_times": {"relaxation_and_ground_state": ["The learned potential PET-OMat, first guess at the structure, which DFT may not use (13 atoms): 8 s on 4 vCPUs (Intel Xeon).", "r²SCAN single point (13 atoms, 48 k-points, spin-polarised): 13 s on 4 vCPUs (AMD EPYC).", "r²SCAN single point, 17 runs: from 7 s (13 atoms, 240 k-points, spin-polarised, light settings) to 38 s (26 atoms, 240 k-points, spin-polarised) on 16 vCPUs (AMD EPYC), summing to 5.0 min.", "r²SCAN relaxation, 5 runs (spin-polarised): from 17 s (13 atoms, 192 k-points, 5 steps) to 51 s (26 atoms, 240 k-points, 5 steps) on 16 vCPUs (AMD EPYC), summing to 2.6 min.", "r²SCAN single point with band energies (26 atoms, 240 k-points, bands at 156 k-points, spin-polarised): 68 s on 16 vCPUs (AMD EPYC).", "Together these used 2.4 vCPU-hours."]}}